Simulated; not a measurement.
{"reaction": "[Ta(C₂O₄)(OH)₄]⁻ + C₂H₂O₄ ⇌ [Ta(C₂O₄)₂(OH)₂(H₂O)]⁻ + H₂O", "what": "Exchange of hydroxide, oxide or water for C₂H₂O₄, to give Ta(V) with 2 × oxalate, at a net charge of −1", "ligand": {"name": "oxalate", "as_a_neutral_molecule": "C₂H₂O₄", "SMILES_without_its_movable_protons,_and_with_its_donors_numbered": "[O-:1]C(=[O:2])C([O-:3])=[O:4]"}, "about": "An equilibrium in water at 25 °C and infinite dilution, of the sort that decides what wet etches, cleans and polishes dissolve and keep in solution. A complex here has one central atom, and is given in its lowest form found, with whatever number of bound waters that has. Ions and ligands are crossed to fill series, so many of these species would really precipitate, polymerise or react further, or form too slowly to be seen, and none of that is considered.", "series": ["Exchange of hydroxide, oxide or water for C₂H₂O₄, to give M(V) with 2 × oxalate, at a net charge of −1", "Exchange of hydroxide, oxide or water for L, with a charge of 0, to give Ta(V) with 2 × L, at a net charge of −1", "Exchange of hydroxide, oxide or water for C₂H₂O₄, to give Ta(V) with n × oxalate, at a net charge of −1", "Exchange of hydroxide, oxide or water for C₂H₂O₄, to give Ta(V) with 2 × oxalate, at a net charge of q"], "method": {"solvent": "There are two models of the water, both inside a continuum. The fuller one gives each solute 12 explicit outer waters, beyond any that are bound to its centre. The other has no outer waters. The continuum has no hydrogen bonds, and hydrates small or highly charged ions too weakly, so without outer waters a reaction that neutralises charge is often too favourable by many powers of ten.", "structures": "The learned potential OrbMol-v2, with a cheap continuum and corrections from DFT, searched the number of bound waters, the donors, the protons' places, the shape and the conformation. The lowest forms were then relaxed in B3LYP-D4 by PySCF, in C-PCM water with SMD's radii, with def2-SVP on H to F, def2-TZVP on heavier atoms (less the main groups' f functions), and diffuse functions on N, chalcogens and halogens. They were ranked by their free energy in ωB97M-V, the main method, less 8 kJ/mol for each bound water, which is our estimate of its gain from outer waters. The lowest was given outer waters, as were any close second and any likely form with one or two more bound waters, which may last only among outer ones. The lowest of those was then taken, by that method and the potential's vibrations, or by DFT's own where those were in doubt. It's used in every method. The model with no outer waters uses the form from which that cluster was begun, which needn't be its own lowest. Except under its clusters, a species is described below as it is with no outer waters.", "outer_waters": "The learned potential searched about 250 arrangements of the outer waters on that form, and B3LYP-D4 relaxed the whole of the likeliest cluster in which the solute keeps its protons and ligands. Its vibrations are from one-sided differences of DFT's forces, less the potential's estimate of their anharmonic error. A solute X has the chemical potential of X(H₂O)₁₂, less that of (H₂O)₁₂ at a twelfth of the liquid's concentration. One minimum so stands for the liquid's many arrangements. Bound waters may come off as it relaxes, which leaves more than 12 outer ones, and those further ones are subtracted at water's own chemical potential. The solute's conformation isn't searched again among the waters, so it may keep an inner hydrogen bond that they would really open. A free ligand, or an ion with only water's ligands, usually has the mean of two or three independent searches. Any CCSD(T) value with outer waters is ωB97M-V's, plus what CCSD(T) changes in the reaction without them, in which each proton is for this counted as H₃O⁺ less H₂O. There is none if a species has another form among the waters.", "free_energies": "All methods share the terms for nuclear motion: a rigid rotor with B3LYP-D4's unscaled harmonic vibrations, from differences of its forces, with Grimme's free-rotor entropy for modes under about 100 cm⁻¹. Small imaginary wavenumbers, which waters' nearly free turns often give, count as real. The terms include the spin's multiplicity and the symmetry number, which for a complex and its clusters is that of its donors on the nearest ideal polyhedron, halved if it's chiral and its ligand isn't. A linear complex has the whole molecule's, if that is larger. Other forms, conformers and orbital degeneracy aren't counted. Solutes are at 1 mol/L, and water is the pure liquid.", "stand_ins": "So it searched again, with a closed-shell element standing in for the centre, for the forms and outer waters of [Ta(C₂O₄)(OH)₄]⁻, and for the forms and outer waters of [Ta(C₂O₄)₂(OH)₂(H₂O)]⁻. DFT relaxed both results with the real element, and the second was taken if it was clearly lower or a new form.", "energies": "Final energies are single points by PySCF, in the def2-TZVPD basis with density fitting, in SMD's continuum of water at 25 °C, with SMD18's radii for Br and I and at least 2 Å for each metal. Elements past Kr have def2's scalar-relativistic core potentials, and there is no other relativity, no spin–orbit coupling and no counterpoise correction. The second continuum is C-PCM, with 1.2 times the van der Waals radii (1.32 Å for H, and at least 2.4 Å for metals) and no surface tensions. The values in a vacuum are on the same structures. There most ions with two or more negative charges don't bind their last electrons, which only the basis holds in. CCSD(T) is a composite estimate of its basis limit in a vacuum, with ωB97M-V's solvation energy added: Hartree–Fock in quadruple zeta, MP2's correlation extrapolated from triple and quadruple zeta (both by PySCF), and Psi4's DLPNO-CCSD(T) less its local MP2 in triple zeta, with its normal cut-offs, but for a tight one on pairs and looser ones on triples. The bases are jun-cc-pV(n+d)Z for H, B to F and Al to Cl, cc-pwCVnZ for the d block, and aug-cc-pwCVnZ less its highest diffuse shell for the heavier p block, with core potentials from Cu on. The d block's outer cores and the heavier p block's d shells are correlated, and other cores are frozen. On 14 small reactions of ours, the local approximation was 0.014 eV (0.6% of their mean size) from canonical CCSD(T) on average, and at most 0.04 eV (3%), and bound every complex a little too weakly. The local approximation can err more for a metal's oxo ions than for other species. On seven such reactions it was within 0.04 eV of canonical CCSD(T) for four, and off by 1.0, 2.2 and 2.3 powers of ten for the rest, the last being for HMnO₄'s pKa with no outer waters, which it puts at −2.0 against the canonical −4.3 (about 50% off).", "water": "With outer waters, a water molecule's chemical potential is the step from (H₂O)₁₂ to (H₂O)₁₃, by the means of about 16 searches of each. Without them, it's that of one molecule in the continuum, at 55.34 mol/L.", "properties": "Charges, spins and Wiberg's bond orders are of ωB97M-V's orbitals in SMD, in intrinsic atomic orbitals that are built on the free atoms' Hartree–Fock orbitals. The frontier levels are that calculation's too, where the lowest empty one is often a diffuse state, and the dipole is about the centre of mass.", "tests": "Of 464 species that were searched again with twice the starts, 13 came out over 14 kJ/mol lower with outer waters, which is 2.5 powers of ten in a constant, and 13 as much higher. The largest fall was 25 kJ/mol. Of 925 searches of outer waters on ions that had several, 1 ended over 25 kJ/mol above their middle one, or the lower of two. Such a stray is left out, but wouldn't be noticed in a complex with a ligand, which nearly always has only one. In 189 reactions with no outer waters, ωB97M-V/def2-QZVPPD was 2.9 kJ/mol from the main method on average (4.2% of their free energies' mean size). In 189 reactions with no outer waters, ωB97M-V by Psi4 was 0.9 kJ/mol from the main method on average (1.3% of their free energies' mean size).", "runs": "The runs below include those on rival forms, whose warnings needn't apply to the forms that are used."}, "results": [{"model": "with 12 outer waters", "equation": "[Ta(C₂O₄)(OH)₄]⁻ + C₂H₂O₄ ⇌ [Ta(C₂O₄)₂(OH)₂(H₂O)]⁻ + H₂O", "known_error": "We found too few measured constants of this sort to check it. As a rough guide, this is the check of our binding constants. Against 553 binding constants that were measured, or follow from measured constants, ωB97M-V's values with 12 outer waters were 2.5 powers of ten off on average (50% of their mean size), with a mean error of +1.8.", "scatter": "Independent searches of one solute's outer waters scatter by about 6 kJ/mol, which here is a standard deviation of about 1.5 in the value.", "log₁₀ K of exchange": {"ωB97M-V": 4.8, "PBE0-D3(BJ)": 4.0, "r²SCAN-D4": 3.7, "CCSD(T)": 5.7}, "agreement": "The 4 methods agree in sign, and span 2.0, or 42% of ωB97M-V's value. They share the structures and the model of the water, whose errors aren't in that spread."}, {"model": "with no outer waters", "equation": "[Ta(C₂O₄)(OH)₄]⁻ + C₂H₂O₄ ⇌ [Ta(C₂O₄)₂(OH)₂(H₂O)]⁻ + H₂O", "known_error": "We found too few measured constants of this sort to check it. As a rough guide, this is the check of our binding constants. Against 553 binding constants that were measured, or follow from measured constants, ωB97M-V's values with no outer waters were 9.3 powers of ten off on average (185% of their mean size), with a mean error of +9.3.", "log₁₀ K of exchange": {"ωB97M-V": 6.1, "PBE0-D3(BJ)": 5.5, "r²SCAN-D4": 6.0, "LC-ωPBE-D3(BJ)": 5.7, "CCSD(T)": 7.1}, "agreement": "The 5 methods agree in sign, and span 1.6, or 26% of ωB97M-V's value. They share the structures and the model of the water, whose errors aren't in that spread.", "in_another_continuum": {"ωB97M-V in C-PCM": 5.8}}], "free_energy's_parts_kJ_per_mol": {"ωB97M-V energy in a vacuum": -57.4, "ωB97M-V SMD solvation": -3.8, "B3LYP-D4 nuclear motion, with spin and symmetry": 26.2, "total with no outer waters": -35.0, "ωB97M-V change to the model with outer waters": 7.9, "total with 12 outer waters": -27.1}, "species": [{"species": "[Ta(C₂O₄)(OH)₄]⁻", "spin": "singlet", "coordination_number": 6, "shape": "distorted octahedral", "opposite_each_other": ["OH and OH", "OH and carboxyl O of C₂O₄", "OH and carboxyl O of C₂O₄"], "bonds_to_the_centre": [{"donor": "carboxyl O of C₂O₄", "B3LYP-D4_lengths_Å": [2.127, 2.175], "ωB97M-V_bond_orders": [0.47, 0.4]}, {"donor": "OH", "B3LYP-D4_lengths_Å": [1.918, 1.948, 1.951, 1.955], "ωB97M-V_bond_orders": [0.95, 0.88, 0.86, 0.85]}], "ωB97M-V_charges_e": {"Ta": 1.99, "C₂O₄": -1.39, "OH, on average": -0.4}, "most_positive_proton": {"on": "O", "ωB97M-V_charge_e": 0.422, "B3LYP-D4_bond_length_Å": 0.969}, "ωB97M-V_levels_eV": {"highest filled": -10.064, "lowest empty": 0.739}, "ωB97M-V_dipole_D": 9.68, "ωB97M-V_SMD_solvation_energy_kJ_per_mol": -276.5, "CCSD_T1_diagnostic": 0.0189, "B3LYP-D4_zero_point_energy_kJ_per_mol": 202.5, "symmetry_number": 2, "searched": {"relaxations by the learned potential": 1320, "constitutions ranked by DFT": 113, "forms that DFT began to relax": 26}, "other_forms": [{"form": "[TaO(C₂O₄)(OH)₂(H₂O)]⁻", "spin": "singlet", "shape": "octahedral", "donors": {"carboxyl O of C₂O₄": 2, "H₂O": 1, "OH": 2, "O": 1}, "free_energy_above_it_with_no_outer_waters_kJ_per_mol": {"ωB97M-V": 3.6, "PBE0-D3(BJ)": 3.3, "r²SCAN-D4": 6.1, "LC-ωPBE-D3(BJ)": 6.1}}, {"form": "[Ta(C₂O₄)(OH)₄(H₂O)]⁻", "spin": "singlet", "shape": "pentagonal bipyramidal", "donors": {"carboxyl O of C₂O₄": 2, "OH": 4, "H₂O": 1}, "free_energy_above_it_with_no_outer_waters_kJ_per_mol": {"ωB97M-V": 25.8, "PBE0-D3(BJ)": 33.1, "r²SCAN-D4": 26.1, "LC-ωPBE-D3(BJ)": 32.4}}], "forms_compared_with_outer_waters": {"about": "Each is from its own search, and as DFT left it. Their free energies are by ωB97M-V and the learned potential's vibrations, and are unsure by about 10 kJ/mol. ", "forms": [{"form": "[Ta(C₂O₄)(OH)₄]⁻", "spin": "singlet", "shape": "octahedral", "donors": {"carboxyl O of C₂O₄": 2, "OH": 4}, "free_energy_kJ_per_mol": 0}, {"form": "[TaO(C₂O₄)(OH)₂(H₂O)]⁻", "spin": "singlet", "shape": "octahedral", "donors": {"carboxyl O of C₂O₄": 2, "H₂O": 1, "OH": 2, "O": 1}, "free_energy_kJ_per_mol": 5}]}, "its_clusters_with_outer_waters": [{"hydrogen_bonds_given_to_the_outer_waters": 4, "hydrogen_bonds_taken_from_them": 7, "ωB97M-V_charge_on_them_e": -0.11, "B3LYP-D4_bonds_to_the_centre_Å": {"carboxyl O of C₂O₄": [2.148, 2.155], "OH": [1.907, 1.937, 1.946, 1.99]}, "ωB97M-V_chemical_potential_less_that_with_no_outer_waters_kJ_per_mol": -8.3}]}, {"species": "C₂H₂O₄", "spin": "singlet", "the_ligands'_movable_protons_are_on": {"carboxyl O": 2}, "most_positive_proton": {"on": "O", "ωB97M-V_charge_e": 0.444, "B3LYP-D4_bond_length_Å": 0.978}, "ωB97M-V_most_negative_donor's_charge_e": -0.55, "ωB97M-V_levels_eV": {"highest filled": -10.83, "lowest empty": 0.26}, "ωB97M-V_dipole_D": 4.28, "ωB97M-V_SMD_solvation_energy_kJ_per_mol": -45.9, "CCSD_T1_diagnostic": 0.0162, "B3LYP-D4_zero_point_energy_kJ_per_mol": 126.8, "symmetry_number": 1, "searched": {"relaxations by the learned potential": 176, "constitutions ranked by DFT": 1, "forms that DFT began to relax": 4}, "its_clusters_with_outer_waters": [{"hydrogen_bonds_given_to_the_outer_waters": 2, "hydrogen_bonds_taken_from_them": 3, "ωB97M-V_charge_on_them_e": 0.19, "ωB97M-V_chemical_potential_less_that_with_no_outer_waters_kJ_per_mol": -1.9}, {"hydrogen_bonds_given_to_the_outer_waters": 2, "hydrogen_bonds_taken_from_them": 2, "ωB97M-V_charge_on_them_e": 0.16, "ωB97M-V_chemical_potential_less_that_with_no_outer_waters_kJ_per_mol": -6.9}, {"hydrogen_bonds_given_to_the_outer_waters": 2, "hydrogen_bonds_taken_from_them": 4, "ωB97M-V_charge_on_them_e": 0.23, "ωB97M-V_chemical_potential_less_that_with_no_outer_waters_kJ_per_mol": -8.8}]}, {"species": "[Ta(C₂O₄)₂(OH)₂(H₂O)]⁻", "spin": "singlet", "coordination_number": 7, "shape": "pentagonal bipyramidal", "opposite_each_other": ["OH and carboxyl O of C₂O₄"], "bonds_to_the_centre": [{"donor": "carboxyl O of C₂O₄", "B3LYP-D4_lengths_Å": [2.062, 2.095, 2.125, 2.155], "ωB97M-V_bond_orders": [0.56, 0.55, 0.51, 0.46]}, {"donor": "OH", "B3LYP-D4_lengths_Å": [1.9, 1.951], "ωB97M-V_bond_orders": [1.02, 0.9]}, {"donor": "H₂O", "B3LYP-D4_lengths_Å": [2.268], "ωB97M-V_bond_orders": [0.34]}], "ωB97M-V_charges_e": {"Ta": 2.01, "C₂O₄, on average": -1.26, "OH, on average": -0.35, "H₂O": 0.21}, "most_positive_proton": {"on": "O", "ωB97M-V_charge_e": 0.443, "B3LYP-D4_bond_length_Å": 0.972}, "ωB97M-V_levels_eV": {"highest filled": -10.234, "lowest empty": 0.046}, "ωB97M-V_dipole_D": 17.55, "ωB97M-V_SMD_solvation_energy_kJ_per_mol": -295.4, "CCSD_T1_diagnostic": 0.0189, "B3LYP-D4_zero_point_energy_kJ_per_mol": 275.1, "symmetry_number": 0.5, "searched": {"relaxations by the learned potential": 616, "constitutions ranked by DFT": 57, "forms that DFT began to relax": 17}, "other_forms": [{"form": "[Ta(C₂O₄)₂(OH)₂]⁻", "spin": "singlet", "shape": "octahedral", "donors": {"carboxyl O of C₂O₄": 4, "OH": 2}, "free_energy_above_it_with_no_outer_waters_kJ_per_mol": {"ωB97M-V": -12.0, "PBE0-D3(BJ)": -18.6, "r²SCAN-D4": -11.2, "LC-ωPBE-D3(BJ)": -17.2}}, {"form": "[Ta(C₂HO₄)(C₂O₄)(OH)₃]⁻", "spin": "singlet", "shape": "octahedral", "donors": {"carboxyl O of C₂HO₄": 1, "carboxyl O of C₂O₄": 2, "OH": 3}, "the_ligands'_movable_protons_are_on": {"carboxyl O": 1}, "free_energy_above_it_with_no_outer_waters_kJ_per_mol": {"ωB97M-V": 16.6, "PBE0-D3(BJ)": 9.9, "r²SCAN-D4": 15.1, "LC-ωPBE-D3(BJ)": 11.9}}], "B3LYP-D4_harmonic_wavenumbers_cm⁻¹": "35 48 65 80 92 123 158 164 174 199 226 231 245 259 278 283 301 322 335 342 347 360 422 436 447 483 487 549 569 588 606 609 670 678 753 787 792 848 851 906 928 1256 1267 1368 1394 1542 1722 1729 1749 1765 3723 3790 3800 3808", "B3LYP-D4_atoms_Å": "Ta 0.000 0.000 0.000; O 1.507 -0.995 1.062; C 2.386 -1.769 0.491; O 3.274 -2.374 1.063; C 2.165 -1.834 -1.039; O 1.159 -1.105 -1.397; O 2.873 -2.502 -1.776; O -0.654 0.606 -1.962; C -0.036 1.565 -2.567; O -0.270 1.982 -3.692; C 1.099 2.184 -1.694; O 1.188 1.599 -0.531; O 1.795 3.103 -2.081; O -1.314 -1.370 -0.082; O -0.233 0.574 1.850; O -1.684 1.514 0.132; H -1.735 -1.792 -0.846; H 0.391 0.196 2.490; H -2.372 1.467 -0.553; H -2.128 1.544 0.996", "forms_compared_with_outer_waters": {"about": "Each is from its own search, and as DFT left it. Their free energies are by ωB97M-V and the learned potential's vibrations, and are unsure by about 10 kJ/mol. ", "forms": [{"form": "[Ta(C₂O₄)₂(OH)₂(H₂O)]⁻", "spin": "singlet", "shape": "capped octahedral", "donors": {"carboxyl O of C₂O₄": 4, "OH": 2, "H₂O": 1}, "free_energy_kJ_per_mol": 0}, {"form": "[Ta(C₂O₄)₂(OH)₂]⁻", "spin": "singlet", "shape": "octahedral", "donors": {"carboxyl O of C₂O₄": 4, "OH": 2}, "free_energy_kJ_per_mol": 14}]}, "its_clusters_with_outer_waters": [{"hydrogen_bonds_given_to_the_outer_waters": 4, "hydrogen_bonds_taken_from_them": 7, "ωB97M-V_charge_on_them_e": 0.0, "B3LYP-D4_bonds_to_the_centre_Å": {"carboxyl O of C₂O₄": [2.096, 2.142, 2.159, 2.164], "OH": [1.863, 1.935], "H₂O": [2.211]}, "ωB97M-V_chemical_potential_less_that_with_no_outer_waters_kJ_per_mol": -15.3}], "the_first_cluster's_B3LYP-D4_atoms_Å": "Ta 0.000 0.000 0.000; O 1.330 -1.080 1.285; C 2.560 -1.296 0.972; O 3.386 -1.890 1.655; C 2.896 -0.697 -0.412; O 1.863 -0.133 -0.952; O 4.009 -0.766 -0.911; O -0.469 0.183 -2.099; C -0.394 1.315 -2.699; O -0.721 1.531 -3.865; C 0.152 2.451 -1.792; O 0.352 2.056 -0.579; O 0.348 3.577 -2.232; O -0.790 -1.679 -0.166; O -0.353 0.772 1.739; O -2.074 0.752 -0.159; H -1.723 -2.055 -0.313; H 0.298 0.667 2.494; H -2.693 0.356 -0.838; H -2.572 0.824 0.693; O -2.966 0.832 2.391; H -3.351 1.616 2.811; H -1.986 0.927 2.453; O 2.514 -1.838 4.334; H 2.830 -1.980 3.414; H 1.888 -2.561 4.490; O 4.145 0.557 -3.419; H 5.053 0.454 -3.739; H 4.130 0.089 -2.557; O -3.212 -1.972 2.358; H -3.261 -0.997 2.440; H -2.272 -2.179 2.570; O 3.344 1.787 2.225; H 4.101 2.218 2.648; H 2.767 2.525 1.909; O 1.515 3.648 1.371; H 1.034 3.096 0.712; H 0.880 3.788 2.091; O -3.207 -2.540 -0.330; H -3.598 -1.804 -0.851; H -3.366 -2.325 0.624; O -2.757 -0.322 -4.389; H -3.346 0.036 -5.071; H -2.011 0.318 -4.332; O -0.525 -2.523 3.003; H 0.134 -2.044 2.462; H -0.373 -2.206 3.906; O 1.363 0.676 3.792; H 2.138 1.074 3.328; H 1.670 -0.228 4.029; O -3.795 -0.310 -1.882; H -3.464 -0.315 -2.820; H -4.648 0.150 -1.900; O 1.541 5.622 -0.665; H 1.620 5.113 0.167; H 1.122 4.970 -1.265"}], "run_times": ["a search by a learned potential (OrbMol-v2, with a cheap continuum), with single points by B3LYP-D4 in C-PCM water in PySCF (21 atoms): 251 s on 16 vCPUs (AMD EPYC).", "relaxation of the likeliest forms by B3LYP-D4 in C-PCM water, in PySCF, 6 runs (15 to 20 atoms): 78 to 933 s each on 8 vCPUs (AMD EPYC, Intel Xeon).", "a search by a learned potential (OrbMol-v2, with a cheap continuum), with single points and forces by B3LYP-D4 in C-PCM water in PySCF, 3 runs (21 to 26 atoms): 432 to 1,092 s each on 16 vCPUs (AMD EPYC, Intel Xeon).", "a search by a learned potential (OrbMol-v2, with a cheap continuum and a closed-shell stand-in for the centre), with single points by B3LYP-D4 in C-PCM water in PySCF (21 atoms): 203 s on 16 vCPUs (AMD EPYC).", "a search by a learned potential (OrbMol-v2, with a cheap continuum and a closed-shell stand-in for the centre), with single points and forces by B3LYP-D4 in C-PCM water in PySCF, 3 runs (21 to 26 atoms): 304 to 933 s each on 16 vCPUs (AMD EPYC, Intel Xeon).", "a search by a learned potential (OrbMol-v2, with a cheap continuum), with single points by B3LYP-D4 in C-PCM water in PySCF, 2 runs (3 to 8 atoms): 18 to 63 s each on 8 vCPUs (AMD EPYC).", "relaxation of the likeliest forms by B3LYP-D4 in C-PCM water, in PySCF, 2 runs (3 to 8 atoms): 17 to 76 s each on 4 vCPUs (AMD EPYC).", "vibrations by B3LYP-D4 in C-PCM water, in PySCF, 2 runs (3 to 8 atoms): 5 to 92 s each on 4 vCPUs (AMD EPYC).", "def2-TZVPD single points in PySCF, in four functionals in SMD water, and in ωB97M-V also in C-PCM and a vacuum, 17 runs (3 to 18 atoms): 11 to 1,152 s each on 4 vCPUs (AMD EPYC, Intel Xeon).", "vibrations by B3LYP-D4 in C-PCM water, in PySCF, 6 runs (15 to 20 atoms): 225 to 1,292 s each on 16 vCPUs (AMD EPYC, Intel Xeon).", "a search for forms with more bound waters by a learned potential (OrbMol-v2, with a cheap continuum), with single points by B3LYP-D4 in C-PCM water in PySCF (18 atoms): 45 s on 8 vCPUs (AMD EPYC).", "a search of outer waters by a learned potential (OrbMol-v2, with a cheap continuum), 7 runs (44 to 56 atoms): 692 to 1,301 s each on 32 vCPUs (AMD EPYC).", "relaxation with outer waters by B3LYP-D4 in C-PCM water, in PySCF, 9 runs (44 to 53 atoms): 292 to 1,577 s each on 16 vCPUs (AMD EPYC, Intel Xeon).", "a search of outer waters by a learned potential (OrbMol-v2, with a cheap continuum), with a closed-shell stand-in for the centre, 4 runs (51 to 56 atoms): 834 to 1,532 s each on 32 vCPUs (AMD EPYC, Intel Xeon).", "def2-TZVPD single points in PySCF, in three functionals in SMD water, 4 runs (51 to 56 atoms): 642 to 1,092 s each on 32 vCPUs (AMD EPYC, Intel Xeon).", "vibrations with outer waters by B3LYP-D4 in C-PCM water, in PySCF, 8 runs (44 to 56 atoms): 1,257 to 2,828 s each on 32 vCPUs (AMD EPYC, Intel Xeon).", "def2-TZVPD single points in PySCF, in three functionals in SMD water, 3 runs (44 atoms): 649 to 722 s each on 16 vCPUs (AMD EPYC, Intel Xeon).", "relaxation of the likeliest forms by B3LYP-D4 in C-PCM water, in PySCF (23 atoms): 953 s on 16 vCPUs (AMD EPYC).", "def2-TZVPD single points in PySCF, in four functionals in SMD water, and in ωB97M-V also in C-PCM and a vacuum, 2 runs (20 atoms): 613 to 627 s each on 8 vCPUs (AMD EPYC).", "relaxation with outer waters by B3LYP-D4 in C-PCM water, in PySCF, 2 runs (56 atoms): 1,001 to 1,248 s each on 32 vCPUs (AMD EPYC)."]}